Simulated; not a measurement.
{"formula": "ZrO2", "space_group": "Fm-3m", "property": "the optical frequencies, with the atoms that move in each", "method": {"name": "lattice dynamics at Γ, starting from the crystal as relaxed in r²SCAN+D3", "program": "our DFT code", "run_in": "r²SCAN+D3", "as_run": ["Our DFT code calculated the vibrations at Γ by perturbation theory in r²SCAN+D3, for the relaxed crystal."], "in_general": "The harmonic frequencies at the zone centre of the primitive cell are calculated in the ground state's own method and magnetic order, for a metal or an insulator. They leave out the longitudinal shift, anharmonicity and the rest of the zone, so they can't show that a crystal is stable. Against 15 or more crystals' measurements, r²SCAN's and HSE06's highest frequency was typically 2 or 3% off, more if soft. Our DFT code gives the force constants, or VASP the forces on displaced atoms, from which our own scripts take them. The scripts impose the crystal's symmetry and the acoustic sum rule, and find the modes.", "caveats": ["Pure ZrO₂ is cubic only when very hot. Cubic crystals measured at room temperature usually hold Y or Ca, with O vacancies. This is the pure oxide."]}, "notes": ["Our DFT code calculated the vibrations at Γ by perturbation theory in r²SCAN+D3, for the relaxed crystal."], "structure": {"cell": {"a": 5.077}, "sites": [["Zr", "4a", 0, 0, 0], ["O", "8c", 0.25, 0.25, 0.25]], "relaxed_in": "r²SCAN+D3", "starting_structure": "a measured one from the Crystallography Open Database"}, "values": {"lowest_optical_vibration_at_Γ_in_cm⁻¹": 251, "highest_vibration_at_Γ_without_the_longitudinal_shift_in_cm⁻¹": 580}, "notes_on_the_results": {"notes": ["Optical vibrations at Γ in cm⁻¹, each with the element that has the largest share of its kinetic energy: 251 (×3, 74% O), 580 (×3, 100% O). In a polar crystal these are the transverse frequencies.", "Each element's frequency in cm⁻¹, if one of its atoms moved in every primitive cell, all in step, with the other atoms held, as a root mean square over sites and directions: Zr 128 and O 438. That leaves out the forces between an atom and its own copies, the nearest 3.6 Å away, so an atom that moved alone could be far faster. The root mean square of all the frequencies at Γ, with the three acoustic ones as zero, is 365 cm⁻¹."]}, "run_times": {"this_calculation": ["Our DFT code, r²SCAN+D3 DFPT Γ-point phonons with their ground state (3 atoms, 7×7×7 k-mesh): 10 s on 4 vCPUs (AMD EPYC)."]}}